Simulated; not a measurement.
{"formula": "CaSn5Cl12", "space_group": "C2/m", "property": "relaxed structure and formation energy", "method": {"name": "r²SCAN+rVV10", "program": "dft", "known_error": "On layered crystals in our tests, it missed measured formation enthalpies by 0.08 eV per atom and volumes by 1.9% on average. Its competing phases and elements may have used any of our builds. Put on one zero, their energies agreed within 0.13 meV per atom in nine of ten, but about one magnetic run in fifty ended in another state."}, "notes": ["The values with spin–orbit coupling rest on a further run, with no atom moved. All the others leave it out.", "The hull is built from a list of measured and predicted phases of these elements, in the same method. Most of those were relaxed by a learned potential and then loosely by DFT, which in a few left the potential's cell as it was.", "A label such as Sn1 counts that element's sites, in the structure's order.", "The formation energy is relative to fcc Ca, grey Sn and Cl₂ molecules.", "Our list of phases has no other structure of this formula, so none was compared.", "The gap of a halide in r²SCAN+rVV10 is typically 25 to 35% too narrow, by our tests."], "caution": "Some of these results are doubtful; see the notes after them.", "structure": {"cell": {"a": 7.344, "b": 12.721, "c": 11.434, "beta": 102.37}, "sites": [["Ca", "2a", 0, 0, 0], ["Sn", "2d", 0, 0.5, 0.5], ["Sn", "4g", 0, 0.3333, 0], ["Sn", "4h", 0, 0.1672, 0.5], ["Cl", "4i", 0.122, 0, 0.3698], ["Cl", "4i", 0.2801, 0, 0.8746], ["Cl", "8j", 0.2029, 0.1608, 0.1257], ["Cl", "8j", 0.1229, 0.334, 0.3667]], "relaxed_in": "r²SCAN+rVV10", "before_relaxation": {"source": "a calculated one from the Alexandria database", "space_group": "C2/m", "cell": {"a": 7.38, "b": 12.841, "c": 12.972, "beta": 90.05}, "sites": [["Ca", "2a", 0, 0, 0], ["Sn", "2d", 0, 0.5, 0.5], ["Sn", "4g", 0, 0.3333, 0], ["Sn", "4h", 0, 0.1666, 0.5], ["Cl", "4i", 0.166, 0, 0.3844], ["Cl", "4i", 0.3224, 0, 0.8898], ["Cl", "8j", 0.1606, 0.161, 0.1102], ["Cl", "8j", 0.1659, 0.3333, 0.3843]]}}, "values": {"formation_energy_eV_per_atom": -1.4, "energy_above_hull_meV_per_atom": 84, "cohesive_energy_eV_per_atom": 3.36, "band_gap_eV": 2.42, "density_g_per_cm3": 3.37, "volume_Å3_per_atom": 28.98, "magnetic_order": "none", "formation_energy_with_spin_orbit_eV_per_atom": -1.39, "band_gap_with_spin_orbit_eV": 2.37, "dimensions_of_bonding": 2, "is_polar": false, "nearest_neighbours_Å": {"Ca–Cl": 2.75, "Sn–Cl": 2.85}, "neighbours": {"Ca": "6 Cl at 2.75 Å [CaCl₆ octahedron, angles 84 to 96°]", "Sn1, Sn2 and Sn3": "6 Cl at 2.85 to 2.87 Å [SnCl₆ octahedron, angles 80 to 98°]", "Cl1 and Cl4": "3 Sn at 2.85 to 2.87 Å", "Cl2 and Cl3": "1 Ca at 2.75 Å and 2 Sn at 2.86 Å"}, "lowest_mixture_of_other_formulas": [{"formula": "SnCl2", "space_group": "Pnma", "share_of_atoms": 0.833, "formation_energy_eV_per_atom": -1.218, "structure_is_from": "the Materials Project"}, {"formula": "CaCl2", "space_group": "Pbca", "share_of_atoms": 0.167, "formation_energy_eV_per_atom": -2.808, "structure_is_by_analogy": true}], "energy_above_that_mixture_meV_per_atom": 84}, "notes_on_the_results": {"notes": ["DFT reaches this structure both by itself and after a learned potential has taken the relaxation's first steps. No distortion of lower symmetry was looked for, except any that an order of spins or orbitals brings, so the crystal may be unstable against one.", "Through its 6 Cl, Ca shares edges with 6 Sn. Through their 6 Cl, Sn1 and Sn3 each share edges with 6 Sn. Through its 6 Cl, Sn2 shares edges with 3 Ca and 3 Sn.", "The strongest bonds, judged by their lengths, form layers, and the shortest contact between those is Cl–Cl at 3.61 Å.", "The CaCl₂ in the mixture lies 10 meV per atom below a measured form, which is in space group Pnnm (COD 1011280).", "No moments survive from a start with parallel spins.", "Whether the band gap is direct is left open, since the calculated cell is nearly 3 copies of a smaller one, whose bands it folds together."]}, "run_times": {"relaxation_and_ground_state": ["The learned potential PET-MAD, first guess at the structure, which DFT may not use (18 atoms): 15 s on 4 vCPUs (AMD EPYC).", "r²SCAN+rVV10 single point, 2 runs (18 atoms, 18 k-points, spin-polarised): 5 to 15 s each on 16 vCPUs.", "r²SCAN+rVV10 single point (18 atoms, 12 k-points): 8 s on 4 vCPUs (Intel Xeon).", "r²SCAN+rVV10 relaxation, 4 runs (18 atoms): from 5 s (12 k-points, 5 steps) to 14 s (75 k-points, 2 steps) on 16 vCPUs, summing to 42 s.", "r²SCAN+rVV10 single point with band energies, 2 runs (18 atoms, 18 k-points): 7 s (bands at 22 k-points) and 9 s (bands at 68 k-points) on 16 vCPUs.", "r²SCAN+rVV10+SOC single point with band energies (18 atoms, 12 k-points, bands at 11 k-points): 18 s on 16 vCPUs (Intel Xeon).", "Together these used 27 vCPU-minutes."]}}